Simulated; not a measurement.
{"formula": "Sr3LaTi4O12", "space_group": "Amm2", "property": "electric field gradients and quadrupole couplings", "method": {"name": "r²SCAN+U (U = 1.4 eV on Ti)", "program": "dft", "known_error": "In our tests on 74 crystals, none a known magnet or with a U, 83 quadrupole couplings lay typically 10% from the measured ones, but small ones can be far off, and in four salts with nearly degenerate d orbitals Fe's Mössbauer splittings were mostly 1.6 to 3 times too large."}, "notes": ["The gradients are for atoms at rest. Vzz is the tensor's principal value of largest size. A coupling is the size of eQVzz/h, for the isotope's tabulated quadrupole moment Q (Stone, IAEA, INDC(NDS)-0833, 2021). A site's number counts its element's sites in the structure's order.", "The gradients are those of the magnetic state, whose order, uneven filling of the orbitals or slight distortion can give a site a gradient or an asymmetry that the structure's symmetry forbids. Where it makes a site's atoms differ, the largest is given. An NQR line leaves out the hyperfine field of that order, which would split it.", "The remaining notes are on the crystal's structure and ground state.", "r²SCAN+U can choose the wrong magnetic order, or give one to a crystal that really has none."], "caution": "Some of these results are doubtful; see the notes after them.", "structure": {"cell": {"a": 7.807, "b": 7.811, "c": 7.887}, "sites": [["Sr", "2a", 0, 0, 0], ["Sr", "2a", 0, 0, 0.4979], ["Sr", "2b", 0.5, 0, 0.5031], ["La", "2b", 0.5, 0, 0.006], ["Ti", "8f", 0.2486, 0.2496, 0.2515], ["O", "4c", 0.2224, 0, 0.2459], ["O", "4c", 0.287, 0, 0.761], ["O", "4d", 0, 0.2195, 0.7506], ["O", "4e", 0.5, 0.2155, 0.2471], ["O", "8f", 0.2548, 0.2482, 0.5012]], "relaxed_in": "r²SCAN+U (U = 1.4 eV on Ti)", "starting_structure": "a guess, made by putting other elements into another crystal's structure, and relaxing or resizing it with learned potentials"}, "values": {"sites": {"Sr1": {"Vzz_1e21_V_per_m2": -3.34, "asymmetry": 0.16, "isotope": "87Sr", "quadrupole_coupling_size_MHz": 24.6, "highest_NQR_line_MHz": 4.09}, "Sr2": {"Vzz_1e21_V_per_m2": -2.48, "asymmetry": 0.41, "isotope": "87Sr", "quadrupole_coupling_size_MHz": 18.3, "highest_NQR_line_MHz": 3.0}, "Sr3": {"Vzz_1e21_V_per_m2": -2.05, "asymmetry": 0.22, "isotope": "87Sr", "quadrupole_coupling_size_MHz": 15.1, "highest_NQR_line_MHz": 2.51}, "La": {"Vzz_1e21_V_per_m2": -7.92, "asymmetry": 0.24, "Vzz_axis": "along c", "isotope": "139La", "quadrupole_coupling_size_MHz": 39.4, "highest_NQR_line_MHz": 8.4}, "Ti": {"Vzz_1e21_V_per_m2": null}, "O1": {"Vzz_1e21_V_per_m2": -1.39, "asymmetry": 0.89, "isotope": "17O", "quadrupole_coupling_size_MHz": 0.862, "highest_NQR_line_MHz": 0.232}, "O2": {"Vzz_1e21_V_per_m2": -1.27, "asymmetry": 0.96, "isotope": "17O", "quadrupole_coupling_size_MHz": 0.787, "highest_NQR_line_MHz": 0.21}, "O3": {"Vzz_1e21_V_per_m2": 1.24, "asymmetry": 0.41, "isotope": "17O", "quadrupole_coupling_size_MHz": 0.769, "highest_NQR_line_MHz": 0.224}, "O4": {"Vzz_1e21_V_per_m2": -1.68, "asymmetry": 0.48, "isotope": "17O", "quadrupole_coupling_size_MHz": 1.04, "highest_NQR_line_MHz": 0.299}, "O5": {"Vzz_1e21_V_per_m2": -1.25, "asymmetry": 0.75, "isotope": "17O", "quadrupole_coupling_size_MHz": 0.775, "highest_NQR_line_MHz": 0.214}}}, "ground_state": {"method": "r²SCAN+U", "program": "dft", "energy_above_hull_meV_per_atom": 0, "magnetic_order": "ferromagnetic"}, "notes_on_the_results": {"notes": ["In 10²¹ V/m², Vzz comes out as +0.48 (asymmetry 0.60) at Ti. That isn't given as a value, since it changes much with the k-points.", "At Sr1, Sr2, Sr3, O1, O2, O3, O4 and O5, a coarser mesh of k-points may change the gradient by up to a quarter, or by 0.04 × 10²¹ V/m² where it is small.", "Where the asymmetry is near 1, Vzz's sign and axis say little.", "The remaining notes are on the crystal's structure and ground state.", "The crystal's relaxation began in space group Pm with 20 atoms in the primitive cell, and ended within 0.03 Å of the higher symmetry of space group Amm2.", "The electrons with a U may settle in several states, and this is the lowest that a search found in this cell.", "The ground state's Fermi level lies about 0.5 eV above a gap of about 2.6 eV, with 1 electron between them for every 20 atoms.", "The crystal comes out as a metal with its U, which suits insulators: a U favours moments, and an order of charges or orbitals that would open a gap can be missed."]}, "run_times": {"this_property": ["r²SCAN+U single point with electric field gradients, 2 runs (20 atoms, spin-polarised): 93 s (392 k-points) and 3.5 min (768 k-points) on 16 vCPUs (AMD EPYC)."]}}